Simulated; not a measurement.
{"material": "Ca₃Au on CdSe(10-10)", "family": "metallic compounds on III–V and II–VI semiconductors", "design": {"semiconductor": "CdSe", "face": "(10-10)", "contact": "Ca3Au"}, "name": "Ca₃Au on CdSe(10-10)", "semiconductor": "CdSe", "semiconductor_face": "(10-10)", "contact": "Ca3Au", "contact_structure": "relaxed from COD 1510066", "contact_space_group": "Pnma", "spin": "none, so any magnetic order is left out", "terminating_element": null, "segregated_element": null, "method": "Periodic cells of alternating semiconductor and contact, each with two interfaces and its own orientation of the contact, which takes the strain. The learned potential PET-MAD chose each cell's endings and arrangement. Our DFT code then relaxed all but the semiconductor's middle in r²SCAN (PAW, 480 eV). A barrier joins r²SCAN's Fermi level to the bulk's HSE06 band edges through the electrostatic potential in that middle, with spin–orbit coupling in the valence edge. It and the interface energy are means of the cell's two interfaces. The interface energy is against the bulk semiconductor and the strained contact, whose strain energy is the learned potential's, at the chemical potentials given, which are in the middle of any range that is left free, and against the pure element for any added atoms. That with no reservoir has each cell at the potentials that favour it least, of those that the two crystals allow. A relaxation has settled once its forces are under 0.12 eV/Å and the next step promises under 0.03 eV, or once they are under 0.35 eV/Å and two steps have gained under 0.03 eV.", "check_against_measurements": {"summary": "This method failed its comparison with measurements on such contacts. Against 47 published barriers of cleanly laid contacts on III–V crystals, nearly all pure metals and two on an antimony-covered face, it was 0.30 eV off (root mean square), and 0.19 eV too low on average. The difference between two contacts on one crystal was 0.22 eV off, which is worse than the 0.17 eV of predicting none, though the difference between two semiconductors under one metal did beat that. These compounds, the ordered alloys and interface energies are unchecked. So these values are this method's, and aren't known to be a real contact's.", "properties": {}}, "notes": ["every interface is clean and at 0 K; the search lets the outer 3 to 4 Å of each crystal mix, which for a reactive metal can take up most or all of the contact, as that may be only 11 Å thick", "the search is short and can miss the lowest arrangement, and the barriers have no image lowering or band bending", "the k-mesh is shifted to leave out the zone's centre, so states at a band's very edge aren't sampled; a negative barrier means that the Fermi level lies in the band, and its size is rough", "VASP supplied the band edges' small steps from the k-mesh to the true extrema, and the spin–orbit shift", "the comparison with measurements above has no II–VI crystal; in a separate one, electron barriers on ZnS, ZnTe and CdTe were nearly 0.4 eV too low"], "caution": "Some of these results are doubtful; see the notes after them.", "electron_barrier_eV": -0.86, "hole_barrier_eV": 2.28, "hse06_band_gap_eV": 1.41, "interface_energy_J_per_m2": -2.61, "interface_energy_with_no_reservoir_J_per_m2": -2.03, "values_are": "means over the cells", "cells_without_a_result": 0, "barrier_standard_error_eV": 0.19, "barrier_standard_error_is": "from the difference between a cell's two interfaces", "chemical_potentials_against_the_elements_eV": {"Cd": -0.76, "Se": -0.76, "Ca": -0.33, "Au": -1.0}, "cells": [{"contact_face": "(110)", "contact_strains_percent": [3.8, 3.5], "area_angstrom2": 92.4, "formula": "Au9Ca33Cd38Se44", "electron_barrier_eV": -0.86, "hole_barrier_eV": 2.28, "interface_energy_J_per_m2": -2.61, "rough_electron_barriers_at_the_semiconductors_upper_and_lower_faces_from_the_field_in_its_middle_eV": [-1.05, -0.67], "depth_of_the_deepest_atom_whose_bonding_differs_from_the_bulks_angstrom": 3.6, "k_mesh": [4, 2, 1], "largest_force_eV_per_angstrom": 0.062, "relaxation_settled": true, "thickest_mixed_layer_angstrom": 7.7, "contact_atoms": 42, "contact_atoms_over_3.6_angstrom_from_the_semiconductors": 9, "structure_from_the_learned_potential": {"lattice_angstrom": [[0.0, 7.089, 0.0], [-13.038, 0.0, 0.0], [-5.626, -2.047, 39.733]], "species": ["Se", "Se", "Ca", "Se", "Ca", "Ca", "Cd", "Au", "Ca", "Se", "Au", "Ca", "Cd", "Se", "Se", "Ca", "Cd", "Se", "Ca", "Ca", "Se", "Se", "Se", "Cd", "Cd", "Cd", "Cd", "Se", "Cd", "Se", "Cd", "Se", "Cd", "Se", "Cd", "Se", "Cd", "Se", "Cd", "Se", "Cd", "Se", "Cd", "Se", "Cd", "Se", "Cd", "Se", "Cd", "Se", "Cd", "Se", "Cd", "Se", "Cd", "Se", "Cd", "Se", "Cd", "Se", "Cd", "Se", "Cd", "Se", "Cd", "Se", "Cd", "Se", "Cd", "Se", "Cd", "Se", "Cd", "Se", "Cd", "Cd", "Cd", "Se", "Se", "Se", "Ca", "Ca", "Ca", "Se", "Se", "Se", "Cd", "Se", "Ca", "Ca", "Ca", "Cd", "Cd", "Cd", "Se", "Se", "Cd", "Au", "Ca", "Ca", "Ca", "Ca", "Au", "Ca", "Se", "Ca", "Au", "Ca", "Ca", "Ca", "Ca", "Au", "Ca", "Ca", "Au", "Ca", "Ca", "Ca", "Ca", "Au", "Ca", "Ca", "Au", "Ca"], "cartesian_positions_angstrom": [[-7.945, 3.918, -16.061], [-3.469, 0.327, -14.892], [-1.896, 4.865, -14.655], [-7.394, 0.628, -14.089], [-0.819, 1.337, -13.847], [-9.579, 2.716, -13.871], [-11.776, 5.956, -14.183], [-12.336, 3.639, -12.702], [-4.597, 1.741, -12.534], [-6.127, 4.204, -12.444], [-2.125, 3.565, -12.073], [-8.406, 6.162, -11.806], [-10.29, 3.458, -10.892], [-2.249, 0.327, -10.866], [-10.922, 0.506, -10.715], [0.003, 5.612, -10.713], [-7.644, 2.932, -10.522], [-6.283, 0.545, -10.504], [-4.313, 5.248, -10.494], [-0.2, 2.186, -9.944], [-2.129, 4.213, -8.481], [-6.424, 4.293, -8.265], [-11.06, 4.229, -8.278], [-10.722, 6.917, -8.159], [-2.232, 6.906, -8.088], [-6.536, 6.96, -7.954], [-8.718, 3.588, -6.908], [-8.703, 0.888, -6.9], [-4.305, 3.492, -6.839], [-4.306, 0.823, -6.897], [-13.151, 3.515, -6.762], [-13.038, 0.813, -7.066], [-4.346, 7.088, -4.391], [-4.346, 4.424, -4.391], [-13.038, 7.088, -4.391], [-13.038, 4.424, -4.391], [-8.692, 7.088, -4.391], [-8.692, 4.424, -4.391], [-6.519, 3.544, -3.136], [-6.519, 0.879, -3.136], [-2.173, 3.544, -3.136], [-2.173, 0.879, -3.136], [-10.865, 3.544, -3.136], [-10.865, 0.879, -3.136], [-2.173, 7.088, -0.627], [-2.173, 4.424, -0.627], [-10.865, 7.088, -0.627], [-10.865, 4.424, -0.627], [-6.519, 7.088, -0.627], [-6.519, 4.424, -0.627], [-4.346, 3.544, 0.627], [-4.346, 0.879, 0.627], [-13.038, 3.544, 0.627], [-13.038, 0.879, 0.627], [-8.692, 3.544, 0.627], [-8.692, 0.879, 0.627], [-13.038, 7.088, 3.136], [-13.038, 4.424, 3.136], [-8.692, 7.088, 3.136], [-8.692, 4.424, 3.136], [-4.346, 7.088, 3.136], [-4.346, 4.424, 3.136], [-2.173, 3.544, 4.391], [-2.173, 0.879, 4.391], [-10.865, 3.544, 4.391], [-10.865, 0.879, 4.391], [-6.519, 3.544, 4.391], [-6.519, 0.879, 4.391], [-10.852, 6.909, 6.715], [-10.864, 4.205, 7.046], [-6.518, 6.886, 6.718], [-6.506, 4.193, 7.034], [-2.164, 6.904, 6.707], [-2.156, 4.208, 7.044], [-4.336, 3.094, 8.196], [-13.034, 3.108, 8.235], [-8.672, 3.094, 8.179], [-4.348, 0.434, 8.275], [-8.68, 0.435, 8.322], [-13.028, 0.446, 8.302], [-6.474, 6.075, 9.958], [-10.857, 5.926, 9.817], [-2.131, 5.953, 9.821], [-8.717, 4.134, 10.646], [-4.282, 4.129, 10.661], [-13.0, 4.151, 10.708], [-3.545, 0.194, 12.414], [-6.349, -0.635, 12.856], [-2.087, 3.036, 12.402], [-10.779, 3.199, 12.617], [-6.559, 3.611, 12.466], [-10.957, 6.507, 13.05], [-8.538, 0.948, 13.735], [-5.274, 1.547, 14.521], [-12.96, 1.877, 14.058], [-2.222, 5.21, 14.3], [-7.852, 3.428, 15.322], [-10.059, 5.21, 15.348], [-2.039, 0.667, 15.636], [-12.98, 4.261, 15.764], [-4.518, 4.351, 15.677], [-11.084, 0.904, 16.091], [-4.512, 1.499, 17.125], [-7.422, 6.595, 16.714], [-8.809, 1.831, 17.567], [-10.148, 4.275, 18.184], [-12.674, 2.295, 18.307], [-6.501, 3.008, 18.743], [-2.518, 2.961, 18.83], [-4.422, 6.423, 19.116], [-0.404, 6.514, 19.221], [-7.322, 5.736, 19.779], [-9.812, 0.643, 19.916], [-12.577, 3.139, 21.177], [-2.323, 5.051, 21.005], [-8.895, 4.509, 21.942], [-4.996, 4.147, 22.179], [-6.79, 0.653, 22.063], [-2.78, 0.815, 22.134], [-9.554, 1.798, 22.736], [-11.643, 6.838, 23.329], [-1.816, 4.403, 23.848], [-4.876, 1.468, 24.155], [-11.291, 3.376, 24.808]]}, "structure_relaxed_in_r2scan": {"lattice_angstrom": [[0.0, 7.089, 0.0], [-13.038, 0.0, 0.0], [-5.594, -2.054, 39.77]], "species": ["Se", "Se", "Ca", "Se", "Ca", "Ca", "Cd", "Au", "Ca", "Se", "Au", "Ca", "Cd", "Se", "Se", "Ca", "Cd", "Se", "Ca", "Ca", "Se", "Se", "Se", "Cd", "Cd", "Cd", "Cd", "Se", "Cd", "Se", "Cd", "Se", "Cd", "Se", "Cd", "Se", "Cd", "Se", "Cd", "Se", "Cd", "Se", "Cd", "Se", "Cd", "Se", "Cd", "Se", "Cd", "Se", "Cd", "Se", "Cd", "Se", "Cd", "Se", "Cd", "Se", "Cd", "Se", "Cd", "Se", "Cd", "Se", "Cd", "Se", "Cd", "Se", "Cd", "Se", "Cd", "Se", "Cd", "Se", "Cd", "Cd", "Cd", "Se", "Se", "Se", "Ca", "Ca", "Ca", "Se", "Se", "Se", "Cd", "Se", "Ca", "Ca", "Ca", "Cd", "Cd", "Cd", "Se", "Se", "Cd", "Au", "Ca", "Ca", "Ca", "Ca", "Au", "Ca", "Se", "Ca", "Au", "Ca", "Ca", "Ca", "Ca", "Au", "Ca", "Ca", "Au", "Ca", "Ca", "Ca", "Ca", "Au", "Ca", "Ca", "Au", "Ca"], "cartesian_positions_angstrom": [[-7.991, 3.91, -16.087], [-3.522, 0.325, -14.895], [-1.962, 4.849, -14.622], [-7.446, 0.637, -14.095], [-0.834, 1.358, -13.962], [-9.615, 2.753, -13.886], [-11.675, 5.91, -14.023], [-12.397, 3.568, -12.689], [-4.613, 1.753, -12.533], [-6.165, 4.197, -12.467], [-2.155, 3.501, -12.071], [-8.395, 6.165, -11.816], [-10.31, 3.518, -10.894], [-2.254, 0.303, -10.883], [-10.908, 0.518, -10.752], [0.023, 5.632, -10.808], [-7.668, 2.905, -10.496], [-6.267, 0.53, -10.503], [-4.311, 5.205, -10.543], [-0.21, 2.163, -10.012], [-2.12, 4.223, -8.472], [-6.414, 4.296, -8.274], [-11.01, 4.285, -8.241], [-10.73, 6.976, -8.182], [-2.226, 6.912, -8.144], [-6.518, 6.963, -7.962], [-8.712, 3.594, -6.94], [-8.683, 0.894, -6.882], [-4.279, 3.503, -6.879], [-4.29, 0.825, -6.881], [-13.121, 3.53, -6.8], [-13.044, 0.826, -7.057], [-4.346, 7.088, -4.391], [-4.346, 4.424, -4.391], [-13.038, 7.088, -4.391], [-13.038, 4.424, -4.391], [-8.692, 7.088, -4.391], [-8.692, 4.424, -4.391], [-6.519, 3.544, -3.136], [-6.519, 0.879, -3.136], [-2.173, 3.544, -3.136], [-2.173, 0.879, -3.136], [-10.865, 3.544, -3.136], [-10.865, 0.879, -3.136], [-2.173, 7.088, -0.627], [-2.173, 4.424, -0.627], [-10.865, 7.088, -0.627], [-10.865, 4.424, -0.627], [-6.519, 7.088, -0.627], [-6.519, 4.424, -0.627], [-4.346, 3.544, 0.627], [-4.346, 0.879, 0.627], [-13.038, 3.544, 0.627], [-13.038, 0.879, 0.627], [-8.692, 3.544, 0.627], [-8.692, 0.879, 0.627], [-13.038, 7.088, 3.136], [-13.038, 4.424, 3.136], [-8.692, 7.088, 3.136], [-8.692, 4.424, 3.136], [-4.346, 7.088, 3.136], [-4.346, 4.424, 3.136], [-2.173, 3.544, 4.391], [-2.173, 0.879, 4.391], [-10.865, 3.544, 4.391], [-10.865, 0.879, 4.391], [-6.519, 3.544, 4.391], [-6.519, 0.879, 4.391], [-10.848, 6.913, 6.744], [-10.867, 4.195, 7.034], [-6.522, 6.884, 6.742], [-6.507, 4.181, 7.02], [-2.162, 6.904, 6.734], [-2.158, 4.194, 7.034], [-4.337, 3.091, 8.212], [-13.037, 3.115, 8.256], [-8.678, 3.103, 8.188], [-4.356, 0.422, 8.28], [-8.674, 0.44, 8.33], [-13.03, 0.445, 8.315], [-6.461, 6.079, 10.018], [-10.861, 5.946, 9.871], [-2.158, 5.967, 9.87], [-8.713, 4.144, 10.632], [-4.297, 4.113, 10.654], [-13.012, 4.163, 10.7], [-3.596, 0.22, 12.419], [-6.361, -0.673, 12.898], [-2.086, 3.016, 12.401], [-10.779, 3.231, 12.635], [-6.58, 3.563, 12.467], [-10.947, 6.598, 13.037], [-8.53, 0.966, 13.797], [-5.271, 1.501, 14.522], [-12.946, 1.849, 14.028], [-2.209, 5.199, 14.282], [-7.803, 3.456, 15.382], [-10.054, 5.226, 15.267], [-2.068, 0.653, 15.609], [-12.966, 4.23, 15.73], [-4.495, 4.315, 15.668], [-11.112, 0.879, 16.1], [-4.498, 1.536, 17.138], [-7.406, 6.584, 16.677], [-8.806, 1.821, 17.524], [-10.128, 4.274, 18.117], [-12.648, 2.279, 18.307], [-6.51, 3.025, 18.74], [-2.481, 2.959, 18.845], [-4.451, 6.436, 19.104], [-0.41, 6.544, 19.307], [-7.372, 5.735, 19.752], [-9.838, 0.677, 19.89], [-12.513, 3.123, 21.202], [-2.383, 5.096, 21.0], [-8.877, 4.521, 21.977], [-4.994, 4.135, 22.197], [-6.818, 0.699, 22.039], [-2.819, 0.811, 22.159], [-9.595, 1.827, 22.718], [-11.582, 6.852, 23.398], [-1.776, 4.413, 23.817], [-4.908, 1.632, 24.096], [-11.303, 3.371, 24.839]]}}], "notes_on_the_results": {"notes": ["in cell 1 the two interfaces together are rich in the semiconductor's anions, as the search could choose among a face's endings and add atoms; a real contact with fewer to draw on could have another barrier", "at electron barriers under 0.16 eV the Fermi level is inside r²SCAN's own conduction band, whose electrons may hold the barrier up", "in its cell the two crystals have mixed, so the interface isn't abrupt: the barrier there is that of the mixed layer found, and not of the contact's own crystal and face, and the interface energy includes the heat of that reaction, as far as this thin cell and short search let it go", "the search could add or remove atoms at the chemical potentials given, as if from a reservoir, and the interface energy includes what that gained; had the two crystals been their only source, with pure elements left over, the same cells would give −2.03 J/m², or less if those elements reacted in turn", "the calculated gap is 0.2 to 0.4 eV narrower than the measured one"]}, "run_times": ["structure search with the learned potential PET-MAD (124 atoms): 794 s on 16 vCPUs (AMD EPYC).", "r²SCAN relaxation in our DFT code (124 atoms): 273 s on 16 vCPUs (AMD EPYC).", "r²SCAN single point in our DFT code (124 atoms): 785 s on 16 vCPUs (AMD EPYC)."]}